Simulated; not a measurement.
{"formula": "PbEu2I6", "space_group": "R-3m", "property": "magnetic ground state among collinear orders", "method": {"name": "r²SCAN+rVV10", "program": "dft", "known_error": "On compounds whose moments are Eu's in our tests, it told rightly whether a magnet has a net moment or is an antiferromagnet in 40 of 65, gave a net moment to 25 of the 51 antiferromagnets, and gave moments to all 6 that have no magnetic order. Its competing phases and elements may have used any of our builds. Put on one zero, their energies agreed within 0.13 meV per atom in nine of ten, but about one magnetic run in fifty ended in another state."}, "notes": ["The moments are spins alone, and a site's is that within a sphere whose radius is about 0.4 of its atom's shortest bond.", "A label such as I1 counts that element's sites, in the structure's order.", "The values with spin–orbit coupling rest on a further run, with no atom moved and the spins started along c. All the others leave it out.", "r²SCAN can make the volume of a compound of divalent Eu 5% too small.", "r²SCAN puts europium's filled 4f states too high, so the real gap may be much wider than r²SCAN's.", "With spin–orbit coupling a gap in r²SCAN+rVV10 is usually too narrow, so it needn't be nearer the real one than the gap without."], "caution": "Some of these results are doubtful; see the notes after them.", "structure": {"cell": {"a": 4.614, "c": 63.161}, "sites": [["Pb", "3a", 0, 0, 0], ["Eu", "6c", 0, 0, 0.4444], ["I", "6c", 0, 0, 0.0821], ["I", "6c", 0, 0, 0.1932], ["I", "6c", 0, 0, 0.304]], "relaxed_in": "r²SCAN+rVV10", "starting_structure": "a calculated one, made by putting other elements into a structure from the Materials Project or the Crystallography Open Database and relaxing it with the learned potential PET-OMat"}, "values": {"magnetic_order": "ferromagnetic", "kind_of_order_is_decided_in_this_method": false, "net_moment_μB_per_formula_unit": 14.0, "magnetisation_T": 0.42, "site_moments_μB": {"Eu": 6.93, "I1": -0.04, "I2": -0.04}, "with_spin_orbit": {"sizes_of_spin_moments_μB": {"Eu": 6.89}, "net_spin_moment_μB_per_formula_unit": 13.92}, "without_it_on_the_same_k_points": {"sizes_of_spin_moments_μB": {"Eu": 6.93}, "net_spin_moment_μB_per_formula_unit": 14.0}}, "ground_state": {"method": "r²SCAN+rVV10", "program": "dft", "energy_above_hull_meV_per_atom": 7}, "notes_on_the_results": {"notes": ["The lowest orders that were compared lie within 1 meV per magnetic atom of each other, so in this method the crystal would order only below about 10 K, if at all, unless other pairs of spins couple more strongly.", "The magnetic order is undecided, since the lowest states are too close to rank with confidence. One of them has opposed spins and no net moment, and the values are for another.", "This is the lowest state found from nine collinear starts. With the full k-points, and relaxed only where that promised a gain, the best other state, in which the share of Eu–Eu pairs that are opposed is none at 4.61 Å, all at 7.02 Å and all at 14.28 Å, lies within 0.1 meV per Eu of it."]}}